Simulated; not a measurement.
{"step": "Ru(acac)(CO)2* → Ru(acac)(CO)* + CO*", "abbreviations": {"acac": "acetylacetonate, C5H7O2"}, "face": "RuAl(100)", "about": "Part of a network of reactions for the thermal atomic layer deposition of RuAl on itself. The slab was cut from the crystal at rev-vdW-DF2's lattice (a = 2.993 Å), and is 8.8 Å thick, with its lowest 57% of atoms held and Al outermost. In rev-vdW-DF2 it had the lowest surface energy of 8 endings of 5 low-index faces that aren't polar, each in its smallest cell, at chemical potentials midway between those of the film's equilibria with its two neighbouring solids. In rev-vdW-DF2's tests of this slab with Cl, CO and an adatom, a finer k-mesh than the energies' moved an energy of adsorption by up to 0.02 eV (0.9%), a wider cell (where the site was the same) by 0.02 eV (0.9%), and more held layers by 0.02 eV (1.2%), where the percentages are of those energies' mean size.", "method": "Plane-wave PAW DFT in our DFT code. rev-vdW-DF2 made the structures and vibrations, from starts that learned potentials proposed, and r²SCAN+rVV10, optB88-vdW and RPBE are single points on those structures. optB88-vdW is close kin to rev-vdW-DF2, so their agreement shows little, and RPBE has no dispersion, so it binds large fragments too weakly. A star marks what is adsorbed. Each fragment is alone in its cell on a clean face, where a film that grows is crowded and rough. Energies are electronic, with no zero-point energy unless they say so. The slab is Al72Ru54, with its lowest 72 atoms held, in a cell of 1.61 nm² by 27.5 Å, with a dipole correction. Its k-mesh is 2×2 shifted for structures and 3×3 for energies, which are extrapolated from a Gaussian smearing of 0.2 eV. Each energy had a search for lower electronic states. rev-vdW-DF2's also tested for a magnet, and the other methods have spin only where it found one. Wavenumbers are with the slab held still, so by the reduced mass the stretch of a bond to one of its atoms is too low, by up to about half where that atom is much the lighter. Reactants and products are each at their lowest found, and apart, from runs that aren't among those timed here. Atoms count as bonded within 1.22 times the sum of their covalent radii plus 0.1 Å, and hollows of different stacking aren't told apart.", "search": "The learned potential PET-MAD began 18 scans and 40 guesses with the bonds half made, and refined the lowest, which it also tried at 24 other places. Another learned potential climbed from 32 copies of the lowest tops. DFT tried 2 of the lowest paths, and a lower one may exist. Moves between sites and conformers are taken to be faster than the step. One calculator jumped between all these structures, which is the likely cause of any warning on its trajectory's energy.", "known_errors": ["Against 15 barriers of small molecules on Ru, Rh, Ir and NiAl, derived from measurements (three are those of functionals that match molecular beams, one of them RPBE), the mean absolute error was 0.41 eV (46% of the mean size) in rev-vdW-DF2, 0.50 (55%) in r²SCAN+rVV10, 0.35 (39%) in optB88-vdW and 0.16 (18%) in RPBE. On average rev-vdW-DF2 put the 7 from the gas 0.56 eV (77%) too low, the 5 splittings on the surface 0.29 eV (31%) too low and the 3 recombinations 0.28 eV (22%) too high. In rev-vdW-DF2, 29 differences between them of over 0.2 eV (0.87 on average) were 58% off, and 86% had the right sign. So rev-vdW-DF2 missed our pass mark (0.2 eV and 25%, with differences under 50% off and 85% right in sign). RPBE met it. Trends between faces are barely tested. No measured case had a halogen, a precursor or a large ligand, or was on Mo or a silicide.", "In all 26 whole reactions that were checked against tabulated enthalpies (of metal halides, carbonyls and RuO₄), all four methods put the way from the gaseous precursor to the film too far uphill, by a mean 1.6 to 1.9 eV a molecule (47% to 57% of the mean size). Their spread doesn't show this error, and how it's shared among the steps is unknown.", "A random 162 steps were searched again on PET-MAD alone, about three times as hard and from another seed. In rev-vdW-DF2 its top was over 0.1 eV lower (about 14% of a typical barrier) in 24, and that much higher in 11. Only 10 of the lower ones were converged saddles that lead to the products, and those were at most 0.5 eV lower.", "As a test of the program alone, VASP made r²SCAN+rVV10 single points on the same structures for 1099 steps of smaller fragments without spin. Its barriers differed from our DFT code's by a mean 0.004 eV (0.6% of their mean size), and by at most 0.03."], "outcome": "The top is a saddle that was converged on DFT's forces, with a negative curvature along its mode. DFT relaxations from its two sides gave the structures before and after it. Those could stop at 0.05 eV/Å, so either may be a shelf and no true minimum.", "top_above_the_reactants_eV": {"rev-vdW-DF2": 1.63, "r²SCAN+rVV10": 1.83, "optB88-vdW": 1.55, "RPBE": 1.59, "range": "0.28 eV, 17% of their mean size (0.28 eV without RPBE)"}, "reaction_energy_eV": {"rev-vdW-DF2": 0.85, "r²SCAN+rVV10": 0.92, "optB88-vdW": 0.78, "RPBE": 0.94, "range": "0.16 eV, 18% of their mean size (0.14 eV without RPBE)", "signs": "agree"}, "rates": {"about": "By transition-state theory, at kT/h over the highest in free energy of the top and the two sides, with no tunnelling, diffusion or count of equivalent paths. Where two fragments meet, a constant is per site, and is to be multiplied by both coverages. The adsorbate's atoms vibrate harmonically on a rigid slab, with imaginary modes and those under 50 cm⁻¹ raised to that, which understates the entropy of what is loosely bound.", "°C": [200, 300, 400], "forward": {"rev-vdW-DF2_zero_point_change_to_the_top_eV": -0.06, "rev-vdW-DF2_prefactor_over_the_top_at_300_°C_per_s": "1.6e+13", "log10_rate_constant_per_s": {"rev-vdW-DF2": [-3.6, -0.6, 1.5], "r²SCAN+rVV10": [-5.7, -2.4, 0.0], "optB88-vdW": [-2.7, 0.1, 2.1], "RPBE": [-3.1, -0.2, 1.8], "range": [3.0, 2.5, 2.1], "range_without_RPBE": [3.0, 2.5, 2.1]}}, "backward": {"rev-vdW-DF2_zero_point_change_to_the_top_eV": -0.02, "rev-vdW-DF2_prefactor_over_the_top_at_300_°C_per_s": "1.7e+13", "log10_rate_constant_per_s": {"rev-vdW-DF2": [5.1, 6.6, 7.6], "r²SCAN+rVV10": [3.7, 5.4, 6.6], "optB88-vdW": [5.2, 6.7, 7.7], "RPBE": [6.5, 7.7, 8.6], "range": [2.8, 2.3, 2.0], "range_without_RPBE": [1.5, 1.3, 1.1]}}}, "in_rev-vdW-DF2": {"apart": {"Ru(acac)(CO)2*": "Ru to 4 Al and 1 Ru; O to 1 Al (×2)", "Ru(acac)(CO)*": "Ru to 2 Al; O to 1 Al (×3)", "CO*": "C to 1 Al"}, "along_the_path": {"before": {"eV_against_the_top_on_the_structures_mesh": -1.62, "parting_Ru1–C16_Å": 1.88, "bonded": "Ru to 4 Al and 1 Ru; O to 1 Al (×2)"}, "top": {"eV_against_the_top_on_the_structures_mesh": 0.0, "parting_Ru1–C16_Å": 3.42, "bonded": "Ru to 4 Al and 1 Ru; O to 1 Al (×2); C to 1 Al"}, "after": {"eV_against_the_top_on_the_structures_mesh": -0.57, "parting_Ru1–C16_Å": 4.72, "bonded": "Ru to 4 Al and 1 Ru; O to 1 Al (×2); C to 1 Al"}}, "at_the_top": {"bonds_to_the_slab_Å": {"Ru1–Al(s)": [2.5, 2.56, 2.68, 2.73], "Ru1–Ru(s)": [3.03], "O7–Al(s)": [1.84], "O15–Al(s)": [1.78], "C16–Al(s)": [2.4]}, "own_bonds_Å": {"Ru1–C6": 2.17, "C2–C6": 1.52, "Ru1–O7": 2.15, "C6–O7": 1.38, "C6–C8": 1.46, "C8–C10": 1.37, "C10–C11": 1.5, "C10–O15": 1.34, "C16–O17": 1.16, "Ru1–C18": 1.85, "C18–O19": 1.18}, "bader_charge_e": -3.18, "bader_charges_e": {"Ru1": -0.62, "C2": 0.04, "C6": 0.42, "O7": -1.28, "C8": -0.04, "C10": 0.61, "C11": 0.02, "O15": -1.38, "C16": 0.65, "O17": -1.13, "C18": 0.64, "O19": -1.16}, "work_function_eV": {"clean": 3.39, "with_it": 4.04}, "d_band_centre_of_the_bonded_atoms_when_clean_eV": -1.23, "largest_move_of_a_slab_atom_Å": 0.22, "wavenumbers_cm-1": "172i 42 62 77 81 95 99 110 124 127 132 142 171 178 182 204 238 260 271 305 355 401 416 457 473 507 527 534 589 636 814 847 914 976 1005 1009 1012 1111 1186 1246 1341 1347 1349 1413 1420 1428 1431 1552 1828 1848 2903 2906 2960 2981 3029 3033 3081", "structure_Å": "Ru1 0.00 0.00 1.71; C2 0.83 -1.51 4.23; H3 0.37 -0.96 5.06; H4 1.73 -0.95 3.90; H5 1.15 -2.50 4.60; C6 -0.15 -1.67 3.09; O7 0.46 -2.09 1.92; C8 -1.46 -2.21 3.44; H9 -1.91 -1.72 4.31; C10 -2.14 -3.30 2.95; C11 -3.43 -3.75 3.58; H12 -3.79 -3.05 4.35; H13 -4.21 -3.86 2.81; H14 -3.29 -4.74 4.04; O15 -1.69 -4.09 1.98; C16 -3.33 -0.67 2.08; O17 -3.87 -0.19 2.99; C18 -0.54 1.56 2.56; O19 -0.91 2.53 3.12; Ru(s) 0.11 -0.06 -1.32; Al(s) 2.14 -0.01 0.10; Al(s) -1.98 -0.08 0.18; Al(s) 0.11 -2.21 0.11; Al(s) 0.11 2.01 0.12; Al(s) -1.96 -4.23 0.22"}}, "notes": ["Whatever has over nine atoms other than H is in a wider cell than the rest. Each energy is taken against its own cell's clean slab."], "run_times": ["a search for a fragment's poses with the learned potential PET-MAD (145 atoms): 1,779 s on 16 vCPUs (AMD EPYC).", "a search for a step's saddles with the learned potential PET-MAD (145 atoms): 3,998 s on 16 vCPUs (AMD EPYC).", "rev-vdW-DF2 search for a saddle and its ends in our DFT code, with the learned potential PET-MAD choosing the steps, 2 runs (145 atoms): 1,397 to 1,925 s each on 16 vCPUs (AMD EPYC, Intel Xeon).", "rev-vdW-DF2 relaxation of a slab in our DFT code (126 atoms): 84 s on 16 vCPUs (AMD EPYC).", "rev-vdW-DF2 single point on a slab in our DFT code, with a search for lower electronic states, 3 runs (126 to 145 atoms): 52 to 629 s each on 16 vCPUs (AMD EPYC).", "r²SCAN+rVV10 single point on a slab in our DFT code, with a search for lower electronic states, 2 runs (126 to 145 atoms): 232 to 325 s each on 16 vCPUs (AMD EPYC).", "optB88-vdW single point on a slab in our DFT code, with a search for lower electronic states, 2 runs (126 to 145 atoms): 91 to 158 s each on 16 vCPUs (AMD EPYC).", "RPBE single point on a slab in our DFT code, with a search for lower electronic states, 2 runs (126 to 145 atoms): 63 to 77 s each on 16 vCPUs (AMD EPYC).", "searches for saddles and their ends with a learned potential, and not DFT (145 atoms): 46 s on one shared H100.", "rev-vdW-DF2 force constants of an adsorbate by finite differences in our DFT code, 4 runs (145 atoms): 757 to 1,048 s each on 16 vCPUs (AMD EPYC)."]}